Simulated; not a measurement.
{"formula": "Ga2Al2Sn", "space_group": "P4/mbm", "property": "optical response and colour of a metal", "method": {"name": "r²SCAN", "program": "dft", "known_error": "In our tests on 21 metals, its reflectance near 633 nm missed the measured one by 4 percentage points in the median, but by 19 to 28 in copper, TiN and AuAl₂, and in an earlier test by 38 in VN."}, "notes": ["The spectrum is that of independent particles, without local fields or spin–orbit coupling. The free electrons' damping isn't calculated, but taken as 0.1 eV. The transitions between bands are smeared by 0.1 eV, and their lifetimes, which would smooth peaks and dips, are left out.", "A reflectance is a flat surface's at normal incidence, and the colour is that of its mirror reflection in daylight. They and ε are means over polarisations. The film is free-standing and has that mean ε, and the sunlight is AM1.5G. The sphere is far smaller than the wavelength, and a value for a range is a mean over photon energy.", "The lowest plasmon is taken as the first energy at which ε₁ rises through zero with an ε₂ under 2, or under 5 if that zero is sharp. The strongest peak of energy loss can lie far higher. Over 8 eV ε₁ often grazes zero, so the plasmon can be many eV wide, and another zero could have counted. Its energy hasn't been tested against measurement.", "The remaining notes are on the crystal's structure and ground state.", "r²SCAN puts grey tin, the reference for Sn, about 0.1 eV per atom too far below white tin, the metal (against the real difference in Mehl et al., arXiv:2010.07168). So a metal's formation energy can be about 0.1 eV too high for each Sn atom, as our fit to measured intermetallics also finds, with a wide scatter. That changes its energy above the hull only where elemental Sn is a competing phase."], "values": {"unscreened_plasma_energy_of_free_electrons_eV": 8.67, "least_unscreened_plasma_energy_over_polarisations_eV": 7.89, "polarisation_of_plasmon_and_onset": "along c", "lowest_plasmon_eV": 14.2, "interband_onset_eV": null, "reflectance_percent": {"450 nm": 92, "550 nm": 92, "633 nm": 93, "650 nm": 93}, "permittivity_at_633_nm": {"ε1": -58, "ε2": 18}, "interband_ε2": {"0.5 eV": 317, "0.75 eV": 214, "1 eV": 118, "1.25 eV": 68, "1.5 eV": 41, "2 eV": 16, "3 eV": 5.6, "5 eV": 1.1}, "plasmonic_quality_−ε1/ε2_at_633_nm": 3.2, "colour_CIELAB": {"L*": 97, "a*": 0, "b*": 0, "C*": 0}, "sunlight_absorbed_by_an_opaque_piece_percent": 8, "daylight_through_a_10_nm_film_percent": 9, "width_of_hyperbolic_range_eV": 0.0, "absorption_of_a_small_sphere_in_water_um2_per_um3": {"400 to 700 nm": 2.3, "700 to 1350 nm": 0.57}, "mean_interband_ε2_from_800_to_2500_nm": 140}, "structure": {"cell": {"a": 7.943, "c": 3.027}, "sites": [["Ga", "4g", 0.1662, 0.6662, 0], ["Al", "4h", 0.3708, 0.8708, 0.5], ["Sn", "2b", 0, 0, 0.5]], "relaxed_in": "r²SCAN", "starting_structure": "a calculated one from the Alexandria database"}, "ground_state": {"method": "r²SCAN", "program": "dft", "energy_above_hull_meV_per_atom": 157, "magnetic_order": "none"}, "notes_on_the_results": {"notes": ["The free electrons' plasma energy is 8.67 eV (7.9 across c and 10.0 along c). The plasmon is given for light polarised along c, where the crystal conducts best. With the transitions between bands, the lowest plasmon lies at 14.20 eV, where that polarisation's ε₁ rises through zero and ε₂, with the free electrons' part, is 0.07.", "For light polarised along c, the ε₂ of the transitions between bands is already over 1 at 0.3 eV, the lowest energy that is looked at, so no onset is given. But it falls under 1 higher up. Counting only energies below 5 eV, it stays there longest from 4.30 eV, and that stretch lasts up to 20 eV, as far as is looked. A clear window, in which it stays under 1 just above the plasmon, is looked for only where the plasmon lies under 5 eV.", "At 633 nm, depending on the polarisation, it reflects 91% across c and 95% along c, a contrast of 3 points by the unrounded values.", "The absorption of a small sphere of it in water has no strong, clear peak between 0.5 and 5 eV, but rises to 23 μm² per μm³ by 5 eV. The sphere's plasmon needs ε₁ near −3.5 and a small ε₂."]}, "run_times": {"this_property": ["r²SCAN single point with independent-particle optics (10 atoms, 350 k-points, 175-point k-mesh for the optics, 108 bands, k·p interpolation between the k-points): 2.4 min on 4 vCPUs (Intel Xeon)."]}}